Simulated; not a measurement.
{"formula": "Mg2SiO4", "space_group": "Imma", "property": "point defect", "of": {"defect": "O vacancy", "site": ["O", "4e", 0, 0.25, 0.7826]}, "method": {"name": "DD-RSH-CAM supercell at one k-point, with the atoms held where r²SCAN left them after a search in PBEsol, and corrected for its size", "program": "VASP 6.6.1, with our DFT code for the band gap and the permittivities, and pydefect 0.10.1 for the correction", "known_error": "Seven anion vacancies' levels were 0.2 eV from measured ones on average."}, "notes": ["In our tests on nine oxides of Zn, Cd or main-group metals, DD-RSH-CAM's gap was always wider than the measured one, by 0.7 eV on average. So this gap may be too wide, and levels may lie nearer one edge or both than is given.", "The remaining notes are on the crystal's structure and ground state.", "The measured crystal that matches it was made under high pressure, and may be only metastable at normal pressure.", "A real form can lie above another if it is made at high pressure or temperature. DFT can also misrank two forms, as r²SCAN puts rutile above anatase, and hcp Co above bcc.", "The gap in r²SCAN is typically 20 to 30% too narrow, by our tests."], "caution": "Some of these results are doubtful; see the notes after them.", "values": {"host_band_gap_eV": 8.85, "stable_charges": [2, 1, 0], "further_charges_may_be_stable": true, "transition_levels": [{"charges": "+2/+1", "above_valence_band_eV": 4.21, "below_conduction_band_eV": 4.63}, {"charges": "+1/0", "above_valence_band_eV": 5.65, "below_conduction_band_eV": 3.2}]}, "structure": {"cell": {"a": 5.7, "b": 11.439, "c": 8.248}, "sites": [["Mg", "4a", 0, 0, 0], ["Mg", "4e", 0, 0.25, 0.0289], ["Mg", "8g", 0.25, 0.6275, 0.25], ["Si", "8h", 0, 0.1198, 0.3831], ["O", "4e", 0, 0.25, 0.2828], ["O", "4e", 0, 0.25, 0.7826], ["O", "8h", 0, 0.0098, 0.2553], ["O", "16j", 0.239, 0.1227, 0.4926]], "relaxed_in": "r²SCAN", "starting_structure": "a measured one from the Crystallography Open Database"}, "ground_state": {"method": "r²SCAN", "program": "our DFT code", "energy_above_hull_meV_per_atom": 38, "magnetic_order": "none"}, "notes_on_the_results": {"notes": ["Charges from +2 to 0 were calculated, in a supercell of 112 atoms whose images lie 10.0 Å apart. There, at one mean-value k-point, away from Γ, VASP relaxed eight defect structures with PBEsol, and then, with r²SCAN, the best at each charge that the defect held. A relaxation stops, often at its first step in the second functional, once it is predicted to gain under 4 meV more in the first or 8 meV in the second, and that gain is counted. One that runs out of steps may have up to 50 meV left. The size correction (after Kumagai and Oba) uses a static permittivity of 7.4 to 7.9 by axis. Of three sites it is on the one that is lowest at a charge of +2, by 0.30 and 0.70 eV in PBEsol. Its other charges were started only there, and on another site its levels may differ. Of the four sites that O has, only three were calculated.", "VASP then ran DD-RSH-CAM on three of the defect's structures and on the perfect cell, with the atoms held. Those are the states that were stable in r²SCAN or might become so, and the hybrid hasn't tested any other charge. The valence-band top is the perfect cell's highest level, moved by r²SCAN's step from its k-point to the true top, and the gap of 8.8 eV is DD-RSH-CAM's by our DFT code. DD-RSH-CAM's share of exact exchange falls from 100% at short range to 35% at long range, which is the inverse of the crystal's electronic permittivity, and is half way between at 0.3 Å.", "As the Fermi level rises through the gap, the defect's charge goes from +2 to +1, then 0. (+2/+1) lies 4.21 eV above the valence-band top and 4.63 eV below the conduction-band bottom. (+1/0) lies 5.65 eV above the valence-band top and 3.20 eV below the conduction-band bottom. No negative state was found to be stable in the gap.", "Counting from the valence-band top, the study from r²SCAN's energies, in HSE06's gap of 6.6 eV, has (+2/+1) at 2.76 eV; (+1/0) at 4.28 eV. That puts (+2/+1) 3.87 eV and (+1/0) 2.35 eV below HSE06's conduction-band bottom.", "At a charge of +2, its 5 nearest Mg (at first 2.02 Å away) move about 0.25 Å outwards. At a charge of +1, with one unpaired electron, its 5 nearest Mg (at first 2.02 Å away) move about 0.1 Å outwards. At a charge of 0, its 5 nearest Mg (at first 2.02 Å away) move by under 0.05 Å on average.", "No run was made at a negative charge, since the search stops where PBEsol shows no level of the defect's own for more electrons, so such a state isn't ruled out.", "The remaining notes are on the crystal's structure and ground state.", "The crystal lies 38 meV per atom above another structure of this formula, a measured one (COD 9014297) in space group Pnma."]}, "run_times": {"this_property": ["Our DFT code, r²SCAN DFPT permittivity and Born charges with their ground state (28 atoms, 32 k-points, further k-points of its own for the field's response): 10 s on 16 vCPUs (AMD EPYC).", "Our DFT code, RPA@r²SCAN dielectric matrix at one q-point with its ground state (28 atoms, 3 k-points, 1,122 empty bands, 150 eV screening cutoff): 27 s on 16 vCPUs (AMD EPYC).", "Our DFT code, DD-RSH-CAM single point (28 atoms, 32 k-points): 57 s on 16 vCPUs (AMD EPYC).", "Our DFT code, r²SCAN single point (28 atoms, 32 k-points): 9 s on 4 vCPUs (Intel Xeon 6975P-C).", "Our DFT code, HSE06 single point (28 atoms, 32 k-points): 71 s on 16 vCPUs (AMD EPYC).", "Our DFT code, r²SCAN single point with band energies (28 atoms, 75 k-points, bands at 4 k-points): 12 s on 4 vCPUs (Intel Xeon 6975P-C).", "Our DFT code, r²SCAN DFPT Γ-point phonons, permittivity and Born charges with their ground state (28 atoms, 32 k-points, further k-points of its own for the field's response): 82 s on 4 vCPUs (AMD EPYC 9R05).", "pydefect, finite-size charge corrections, 10 runs: 2 to 4 s each on 4 vCPUs, summing to 28 s.", "Its runs, timed or not, include those on the perfect crystal, and the semilocal search for the defect's structures."]}}